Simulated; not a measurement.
{"formula": "YHSe", "space_group": "P-6m2", "property": "Raman spectrum", "method": {"name": "harmonic modes at Γ, from force constants, Born charges and Raman tensors by perturbation theory in r²SCAN, with Placzek's formula for a powder's areas at 532 nm and 300 K, off resonance", "program": "The DFT code, with our own scripts for the modes, their symmetries and their areas", "known_error": "In our tests on 40 insulators, half of 110 measured Raman lines were met within 1.4%, and nine in ten within 7%; the line of largest area was the one that is measured strongest in 8 of 10 crystals (whose spectra we took from memory), and no efficiency was set against a measured one."}, "notes": ["Strongest means of largest area. Widths aren't calculated, and a narrow line may stand taller.", "Only a few kinds of bond are examined in naming a mode's motion, so it may also stretch others.", "Stability away from Γ wasn't calculated.", "The remaining notes are on the crystal's structure and ground state.", "The gap in r²SCAN is typically 20 to 30% too narrow, by our tests."], "caution": "Some of these results are doubtful; see the notes after them.", "values": {"lines_allowed_by_symmetry": 2, "strongest_line_cm-1": 183, "strongest_line_percent_of_area": 97, "strongest_line_efficiency_1e-9_per_cm_per_sr": 150, "total_efficiency_1e-9_per_cm_per_sr": 160, "lines": [{"frequency_cm-1": 183, "symmetry": "E′", "area_percent_of_strongest": 100, "kinetic_energy_and_motion": "Se 53%, Y 47%"}, {"frequency_cm-1": 1072, "symmetry": "E′", "area_percent_of_strongest": 4, "kinetic_energy_and_motion": "H 99%; stretches Y–H"}], "optical_modes_by_where_symmetry_allows_them": {"infrared": "2A2″", "Raman and infrared": "2E′"}, "mean_electronic_permittivity": 7.81}, "structure": {"cell": {"a": 3.839, "c": 3.919}, "sites": [["Y", "1a", 0, 0, 0], ["H", "1c", "1/3", "2/3", 0], ["Se", "1f", "2/3", "1/3", 0.5]], "relaxed_in": "r²SCAN", "starting_structure": "a calculated one from the Materials Project"}, "ground_state": {"method": "r²SCAN", "program": "dft", "energy_above_hull_meV_per_atom": 0, "magnetic_order": "none"}, "notes_on_the_results": {"notes": ["With a least direct gap of only 2.35 eV in r²SCAN, the Raman strengths are rough, and in our test a gap of 1.2 eV gave ZnO the wrong strongest line. They grow fast as a gap narrows, so any error in the gap shows in them, and a laser of 2.33 eV that is near the real gap, or above it, gives other strengths, by resonance.", "Polar modes are given at their transverse frequencies, with only the Raman area that is scattered within about 15 cm⁻¹ of those. Their longitudinal and oblique waves scatter at other frequencies, up to 1190 cm⁻¹, and are left out of the lines, the total and the shares.", "The remaining notes are on the crystal's structure and ground state.", "An estimate puts this formula's other structure higher. It rests on a stored DFT result in the DFT code's r²SCAN+rVV10, shifted by a fit to the scale of the DFT code's r²SCAN. Only the shift depends on a structure that a learned potential relaxed."]}, "run_times": {"this_property": ["r²SCAN DFPT Γ-point phonons, permittivity and Born charges with their ground state (3 atoms, 7×7×7 k-mesh, further k-points of its own for the field's response): 17 s on 4 vCPUs (AMD EPYC).", "r²SCAN DFPT Raman tensors and χ⁽²⁾ with their ground state (3 atoms, 6×6×6 k-mesh, 10×10×10 k-mesh for the density and further k-points of its own for the field's response): 18 s on 16 vCPUs (AMD EPYC).", "Together these used 5.9 vCPU-minutes."]}}